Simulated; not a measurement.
{"material": "amorphous Si₅₇H₃₅C₈ at 2.213 g/cm³", "family": "covalent amorphous films", "design": {"base": "Si", "second": "H", "second_percent": 35, "third": "C", "third_percent": 8, "fourth": null, "fourth_percent": 0, "packing": 102}, "nominal_atomic_percent": {"C": 8.0, "H": 35.0, "Si": 57.0}, "method": "One cell of this glass, which learned potentials quenched from the melt and DFT then relaxed. One cell's values scatter about the glass's. Springs hindered gas molecules from forming while it was hot, and where there is Si they also hinder any O from bonding to C or H. The density is an input. So fast a quench leaves far more dangling bonds than a real film has, and the composition may really crystallise or unmix. VASP then calculated the cells in r²SCAN+rVV10 at one k-point, without spin. A learned potential proposes how the ions follow a strain or a field, and directions in which it slides are pinned. That can leave one cell's modulus a fifth too high. The moduli are Voigt's averages, an upper bound. Neighbours are counted within 0.4 Å of the sum of their covalent radii but not across four-membered rings, and their means are over the atoms other than hydrogen. The mean bond length averages each kind of bond's median, and leaves out bonds to hydrogen. The formation energy is from the elements' crystals and molecules, with no correction. The electrons' responses are plain r²SCAN's. The spectrum is of independent electrons on a finer mesh, with the empty bands raised by HSE06's shift. The index is at 633 nm, from ε∞ in a finite field, with that spectrum's dispersion.", "check_against_measurements": {"summary": "Against measurements on deposited films, at their measured densities, this method's mean error, and its root-mean-square error in a change, were: Young's modulus 15% high and 31% (9 cases, and 4 with no value); index 31% high and 76% (10 cases, and 7 with no value); dielectric constant κ 4% low and 23% (13 cases, and 1 with no value). Over amorphous materials of all sorts, they were 1% high and 2% for 50 bond lengths, and 1% high and 13% for 53 coordination numbers. The index did no better than predicting no change. No formation energy or thermal conductivity was compared.", "properties": {"Young's modulus": {"bar": "missed, with an error in a change of 31%, against a bar of 22% and 143% for predicting no change", "least_change_taken_as_resolved": "37%"}, "dielectric constant κ": {"bar": "missed, with an error in a change of 23%, against a bar of 15% and 40% for predicting no change", "least_change_taken_as_resolved": "27%"}, "mean bond length": {"bar": "missed, with an error in a change of 2.7% among films, against a bar of 2% and 22% for predicting no change", "least_change_taken_as_resolved": "4%"}, "mean coordination number": {"bar": "missed, with an error in a change of 13% (15% among films), against a bar of 10% and 69% for predicting no change", "least_change_taken_as_resolved": "17%"}}, "failed": {"refractive index": "an error in a change of 76%, against a bar of 3.5% and 18% for predicting no change"}}, "caution": "Some of these results are doubtful; see the notes after them.", "atoms_in_the_cell": {"C": 11, "H": 46, "Si": 75}, "density_g_per_cm3": 2.213, "youngs_modulus_gpa": 85.244, "mean_coordination": 4.093, "mean_bond_length_angstrom": 2.298, "formation_energy_ev_per_atom": 0.18, "pressure_gpa": 5.654, "bulk_modulus_gpa": 68.186, "shear_modulus_gpa": 32.998, "hse06_gap_between_levels_at_gamma_ev": 0.334, "failures": ["It gave no response to a field. Its gap in r²SCAN is under 0.25 eV, which is too narrow for a finite field."], "structure_from_the_learned_potential": {"cubic_cell_side_angstrom": 11.969, "positions_angstrom": {"C": [[8.494, 8.174, 8.935], [6.103, 10.955, 8.663], [9.795, 11.142, 8.649], [4.127, 9.787, 9.643], [3.07, 9.931, 8.573], [5.529, 9.635, 9.106], [1.194, 11.035, 6.247], [3.938, 9.748, 5.537], [11.639, 7.594, 7.398], [7.121, 9.741, 5.829], [3.796, 0.717, 6.191]], "H": [[3.824, 0.662, 7.281], [4.619, 10.912, 3.141], [5.619, 11.355, 7.771], [9.329, 10.573, 7.853], [2.632, 11.511, 4.011], [10.809, 9.092, 5.092], [10.554, 11.792, 8.223], [4.108, 10.648, 10.328], [0.997, 11.804, 6.994], [4.829, 0.731, 5.84], [8.588, 7.096, 8.83], [3.855, 8.924, 10.248], [7.168, 10.885, 8.46], [9.681, 3.13, 5.511], [1.111, 10.067, 6.734], [8.29, 7.412, 6.586], [6.767, 10.275, 4.95], [5.526, 8.9, 8.295], [0.284, 10.256, 8.63], [9.914, 10.923, 5.936], [5.852, 7.231, 6.736], [8.354, 8.419, 9.986], [0.062, 8.006, 8.325], [10.92, 7.883, 9.946], [6.161, 5.389, 8.162], [4.482, 8.638, 2.654], [7.831, 10.383, 6.346], [9.049, 11.737, 9.167], [5.967, 11.693, 9.456], [9.395, 8.644, 8.572], [3.371, 10.689, 7.856], [2.941, 8.987, 8.037], [6.285, 9.571, 6.491], [11.53, 9.538, 1.847], [4.747, 9.925, 4.83], [4.403, 9.655, 6.511], [10.575, 7.418, 7.531], [3.34, 1.671, 5.937], [10.264, 10.464, 9.353], [0.214, 7.612, 4.519], [0.388, 11.084, 5.518], [7.645, 8.516, 8.359], [6.614, 6.919, 9.571], [11.773, 8.332, 6.612], [6.174, 9.22, 9.88], [1.392, 2.494, 6.83]], "Si": [[6.067, 5.752, 6.716], [4.569, 7.377, 3.468], [7.308, 2.115, 8.873], [0.201, 4.441, 8.725], [7.801, 2.633, 3.123], [10.44, 2.063, 6.238], [6.577, 2.168, 1.124], [5.087, 4.391, 10.923], [2.743, 3.798, 11.506], [10.887, 1.812, 10.463], [7.843, 1.087, 6.769], [9.856, 0.164, 5.095], [5.194, 2.624, 9.464], [2.462, 7.483, 11.962], [6.802, 6.97, 3.735], [7.603, 1.327, 11.145], [1.789, 0.772, 9.904], [6.417, 4.487, 0.833], [3.743, 3.788, 8.142], [0.023, 5.001, 5.004], [0.573, 10.212, 2.714], [4.12, 4.635, 6.031], [11.095, 8.38, 11.328], [7.072, 2.857, 5.508], [8.079, 6.05, 0.469], [3.035, 4.17, 1.852], [3.484, 2.166, 2.907], [3.449, 6.068, 8.783], [3.152, 8.122, 5.095], [7.935, 8.164, 5.365], [3.686, 1.64, 10.925], [5.3, 6.501, 10.076], [11.237, 6.618, 0.865], [9.836, 5.826, 4.446], [11.578, 5.137, 10.961], [9.23, 2.965, 11.58], [1.278, 8.353, 3.801], [9.737, 3.077, 1.893], [2.137, 10.75, 1.111], [0.068, 3.352, 2.155], [9.249, 9.3, 2.287], [1.264, 9.369, 11.402], [4.521, 1.115, 1.115], [7.584, 11.023, 11.93], [11.541, 0.136, 3.457], [0.424, 3.034, 11.83], [10.486, 2.87, 8.415], [9.92, 8.24, 4.274], [5.949, 9.441, 0.655], [7.676, 0.566, 4.314], [4.421, 10.851, 1.675], [9.686, 10.02, 0.08], [4.738, 7.537, 0.053], [1.262, 7.055, 1.905], [1.747, 2.729, 8.549], [1.914, 5.782, 10.506], [4.603, 5.846, 1.726], [10.045, 0.715, 1.823], [9.164, 5.084, 10.562], [1.287, 5.095, 3.029], [0.544, 2.786, 5.476], [2.768, 6.443, 6.617], [8.142, 11.379, 2.272], [2.861, 11.257, 5.448], [7.452, 7.973, 1.694], [1.193, 1.8, 3.493], [6.465, 4.681, 3.231], [8.154, 4.886, 6.127], [9.638, 5.457, 2.109], [4.99, 3.28, 4.38], [10.97, 11.935, 11.827], [8.536, 4.103, 8.461], [0.545, 6.002, 7.001], [1.514, 10.488, 9.4], [1.161, 0.703, 0.191]]}}, "structure_relaxed_by_dft": {"cubic_cell_side_angstrom": 11.969, "positions_angstrom": {"C": [[8.506, 8.203, 8.887], [6.032, 10.963, 8.61], [9.765, 11.131, 8.711], [4.109, 9.737, 9.624], [3.028, 9.846, 8.566], [5.508, 9.624, 9.072], [1.201, 11.08, 6.273], [3.922, 9.706, 5.555], [11.744, 7.62, 7.422], [7.072, 9.703, 5.86], [3.811, 0.697, 6.29]], "H": [[3.775, 0.648, 7.385], [4.672, 10.791, 3.219], [5.533, 11.325, 7.709], [9.331, 10.573, 7.887], [2.693, 11.556, 4.055], [10.738, 9.084, 5.19], [10.54, 11.792, 8.328], [4.072, 10.603, 10.304], [1.039, 11.84, 7.047], [4.862, 0.717, 5.979], [8.529, 7.12, 8.77], [3.871, 8.867, 10.24], [7.102, 10.925, 8.407], [9.799, 3.032, 5.615], [1.063, 10.1, 6.729], [8.243, 7.357, 6.543], [6.695, 10.266, 5.003], [5.531, 8.875, 8.268], [0.228, 10.258, 8.672], [9.934, 10.849, 5.971], [5.831, 7.143, 6.719], [8.379, 8.454, 9.943], [0.16, 7.976, 8.38], [10.926, 7.941, 9.944], [6.219, 5.298, 8.153], [4.343, 8.587, 2.53], [7.817, 10.322, 6.364], [8.993, 11.719, 9.209], [5.861, 11.708, 9.394], [9.439, 8.618, 8.528], [3.315, 10.598, 7.835], [2.898, 8.89, 8.044], [6.251, 9.531, 6.544], [11.551, 9.59, 1.889], [4.728, 9.868, 4.837], [4.389, 9.58, 6.529], [10.66, 7.517, 7.5], [3.351, 1.647, 6.006], [10.203, 10.439, 9.428], [0.161, 7.625, 4.541], [0.398, 11.193, 5.541], [7.679, 8.61, 8.312], [6.569, 7.011, 9.426], [11.962, 8.364, 6.655], [6.175, 9.244, 9.849], [1.8, 2.95, 6.43]], "Si": [[6.088, 5.668, 6.708], [4.479, 7.34, 3.364], [7.242, 2.126, 8.829], [0.166, 4.373, 8.662], [7.723, 2.795, 3.018], [10.675, 2.01, 6.293], [6.526, 2.138, 1.088], [5.08, 4.473, 10.852], [2.743, 3.766, 11.325], [10.857, 1.853, 10.533], [7.784, 1.045, 6.751], [9.818, 0.16, 5.239], [5.164, 2.637, 9.501], [2.509, 7.561, 0.028], [6.722, 6.986, 3.687], [7.551, 1.349, 11.099], [1.901, 0.681, 9.952], [6.425, 4.435, 0.726], [3.685, 3.781, 8.184], [0.055, 5.045, 4.965], [0.572, 10.269, 2.775], [4.127, 4.549, 6.06], [11.108, 8.396, 11.34], [7.124, 2.797, 5.371], [8.096, 6.019, 0.475], [2.959, 4.11, 1.749], [3.425, 2.145, 2.87], [3.378, 6.074, 8.773], [3.131, 8.086, 5.07], [7.885, 8.14, 5.34], [3.806, 1.459, 10.976], [5.288, 6.554, 9.971], [11.29, 6.63, 0.841], [9.862, 5.846, 4.428], [11.617, 5.174, 10.879], [9.167, 2.996, 11.567], [1.224, 8.369, 3.824], [9.716, 3.07, 1.873], [2.156, 10.786, 1.169], [0.077, 3.414, 2.094], [9.23, 9.357, 2.312], [1.271, 9.413, 11.454], [4.521, 1.012, 1.187], [7.622, 11.023, 11.907], [11.47, 0.163, 3.529], [0.464, 3.081, 11.799], [10.478, 2.803, 8.439], [9.887, 8.275, 4.292], [5.978, 9.441, 0.615], [7.627, 0.51, 4.361], [4.453, 10.765, 1.754], [9.743, 10.055, 0.104], [4.782, 7.532, 0.003], [1.297, 7.1, 1.915], [1.832, 2.9, 9.191], [1.891, 5.898, 10.565], [4.561, 5.778, 1.622], [10.016, 0.736, 1.848], [9.194, 5.127, 10.52], [1.312, 5.129, 3.008], [0.679, 2.869, 5.452], [2.789, 6.375, 6.571], [8.088, 11.426, 2.263], [2.885, 11.256, 5.497], [7.485, 7.977, 1.676], [1.134, 1.823, 3.442], [6.339, 4.72, 3.172], [8.192, 4.814, 6.081], [9.708, 5.489, 2.087], [4.945, 3.261, 4.347], [11.029, 0.011, 11.891], [8.55, 4.08, 8.43], [0.56, 5.981, 6.998], [1.49, 10.451, 9.405], [1.262, 0.757, 0.215]]}}, "notes_on_the_results": {"known_limit": "A later test found that the cells of amorphous Si₅₇H₃₅C₈ at 2.213 g/cm³ (a packing of 102) have partly unmixed. On average, Si is 91% of the atoms in a cell's richer half and 34% in the other, where a random mix would give about 64% and 50%. The means over the cells may therefore depend on their size, and needn't be a uniform film's. "}, "run_times": ["melt and quenches on learned NEPs in LAMMPS, and an anneal on PET-MAD-S 1.6, 6 runs (131 to 132 atoms): 5,838 to 6,017 s each on 4 vCPUs (AMD EPYC).", "r²SCAN+rVV10 relaxation in VASP, 6 runs (131 to 132 atoms): 565 to 2,003 s each on 16 vCPUs (AMD EPYC).", "r²SCAN response to a field in VASP, with no result: 111 s on 16 vCPUs (AMD EPYC).", "r²SCAN+rVV10 elastic constants in VASP, 6 runs (131 to 132 atoms): 664 to 1,600 s each on 16 vCPUs (AMD EPYC, Intel Xeon).", "HSE06 levels in VASP, 4 runs (131 to 132 atoms): 90 to 124 s each on 16 vCPUs (AMD EPYC, Intel Xeon).", "r²SCAN optical spectrum in VASP, 4 runs (131 to 132 atoms): 415 to 835 s each on 16 vCPUs (AMD EPYC, Intel Xeon).", "r²SCAN response to a field in VASP, 3 runs (131 to 132 atoms): 1,299 to 3,548 s each on 16 vCPUs (AMD EPYC).", "r²SCAN+rVV10 force constants in VASP, 3 runs (131 to 132 atoms): 480 to 1,042 s each on 16 vCPUs (AMD EPYC, Intel Xeon)."]}